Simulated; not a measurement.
{"formula": "Rb2Sc2PaSe6", "space_group": "C2/m", "property": "effective masses", "method": {"name": "r²SCAN+rVV10 without spin–orbit coupling or phonons, as the bare bands' conductivity masses, averaged over each edge's carriers at 300 K", "program": "The DFT code and BoltzTraP2 26.3.1", "known_error": "We have no test on magnets or on bands as narrow as its holes', whose masses depend strongly on the functional, and whose real carriers often hop as small polarons."}, "notes": ["A carrier's mass is the harmonic mean over directions.", "The distance to the next band is the least at one k-point, among the states within 0.1 eV of the edge.", "A density-of-states mass is that of one band with both spins which would hold as many carriers.", "The moments are held in their order, which a real crystal may have lost at 300 K. Another order, even of nearly the same energy, can halve or double a heavy mass.", "Values are capped at 50 mₑ. A heavier mass is only rough, and the interpolation's noise can make it far too light.", "In reality an actinide's 5f bands are much changed by spin–orbit coupling and by correlation, which are left out, so the figures for any edge that is made of them are only a rough guide.", "Coordinates of k are in the reciprocal axes of the conventional cell.", "The remaining notes are on the crystal's structure and ground state.", "Few compounds of Pa have been made, so a missing competing phase is likelier than usual.", "A partly filled 5f shell has several states in r²SCAN, and a calculation can end in one that is up to 0.1 eV per atom above the lowest, with another gap and another ranking of the magnetic orders.", "r²SCAN puts the filled 5f levels of protactinium too high and the empty ones too low, so the real gap may be much wider than r²SCAN's.", "With spin–orbit coupling a gap in r²SCAN+rVV10 is usually too narrow, so it needn't be nearer the real one than the gap without.", "r²SCAN+rVV10 can choose the wrong magnetic order, or give one to a crystal that really has none."], "caution": "Some of these results are doubtful; see the notes after them.", "structure": {"cell": {"a": 6.933, "b": 12.086, "c": 8.367, "beta": 105.8}, "sites": [["Rb", "4g", 0, 0.1642, 0], ["Sc", "4h", 0, 0.3331, 0.5], ["Pa", "2c", 0, 0, 0.5], ["Se", "4i", 0.2857, 0, 0.3103], ["Se", "8j", 0.2349, 0.1727, 0.6892]], "relaxed_in": "r²SCAN+rVV10", "starting_structure": "a calculated one from the Alexandria database"}, "values": {"electron_mass_mₑ": 1.5, "electron_masses_by_direction_mₑ": {"at 6° from a": 1.1, "along b": 1.5, "at 6° from the normal to the ab plane": 2.1}, "electron_density_of_states_mass_mₑ": 1.8, "effective_density_of_conduction_states_at_300_K_per_cm3": 6.1e+19, "conduction_bottom_at": "zone-boundary point k = (0.5, 0.5, −0.5)", "distance_to_the_next_conduction_band_of_its_spin_eV": 0.06, "distance_to_the_conduction_bottom_of_the_other_spin_eV": 0.08, "hole_mass_mₑ": "over 50", "hole_masses_by_direction_mₑ": {"at 2° from a": 40, "along b": "over 50", "at 2° from the normal to the ab plane": "over 50"}, "hole_density_of_states_mass_mₑ": 13, "effective_density_of_valence_states_at_300_K_per_cm3": 1.2e+21, "valence_top_at": "Γ", "distance_to_the_next_valence_band_of_its_spin_eV": 1.71, "distance_to_the_valence_top_of_the_other_spin_eV": 1.61}, "ground_state": {"method": "r²SCAN+rVV10", "program": "dft", "energy_above_hull_meV_per_atom": 0, "magnetic_order": "ferromagnetic", "kind_of_order_is_decided_in_this_method": false}, "notes_on_the_results": {"notes": ["Holes, whose edge lies at Γ: 40.2 mₑ at 2° from a, 71 along b and 430 at 2° from the normal to the ab plane, with a harmonic mean of 73. Their density-of-states mass, that of one band with both spins which would hold as many carriers as all their valleys do, is 13.1 mₑ. At the edge's own wavevector, the next band of its spin lies 1.71 eV lower. Among the states within 0.1 eV of the edge, that vertical distance is no smaller. The other spin's edge lies about 1.61 eV lower.", "HSE06 puts the valence top at zone-boundary point k = (0.5, 0.5, −0.5), so the holes' masses may differ from these.", "The gap of these bands, 0.45 eV, is well under HSE06's, 1.85, so their edges may be other states than the real ones, or have other shapes.", "The remaining notes are on the crystal's structure and ground state.", "The ground state's moments on protactinium are the spins alone, without the orbital moments that spin–orbit coupling brings. The real moments on protactinium, and their order, may be quite different, or they may vanish.", "The magnetic order is undecided, since the lowest states are too close to rank with confidence."]}, "run_times": {"this_property": ["r²SCAN+rVV10 single point with band energies, 6 runs (11 atoms, 108 k-points, spin-polarised): from 31 s to 58 s (both of those: bands at 320 k-points) on 16 vCPUs, summing to 4.3 min.", "BoltzTraP2, band interpolation and Boltzmann transport (11 atoms, 7 bands, 575 irreducible k-points): 40 s on 4 vCPUs (AMD EPYC).", "Together these used 71 vCPU-minutes."]}}